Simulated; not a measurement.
{"formula": "AgHg2AlTe4", "space_group": "I-42m", "property": "Seebeck coefficient against doping and temperature", "of": {"carriers": "holes"}, "method": {"name": "Boltzmann equation at a constant relaxation time, on r²SCAN's bands with spin–orbit coupling and without rVV10", "program": "The DFT code and BoltzTraP2 26.3.1", "known_error": "In our tests on 18 doped crystals with gaps under 1 eV in r²SCAN, it missed 76 measured coefficients by 24 μV/K in the median, and nine in ten by under 100."}, "notes": ["BoltzTraP2 interpolated the bands from 134 k-points that symmetry leaves distinct, and misses further points near the edges by about 1 meV.", "The undoped values hang on the gap, and the coefficient above all on the assumption that electrons and holes have the same relaxation time. At 300 K they hold only for a perfect crystal, since a real one's defects can outnumber so few carriers.", "Each mass is that of one parabolic band with as many holes and the same conductivity or Seebeck coefficient. Those are of the holes alone, and count the undoped crystal's own among them.", "The values without an axis are for grains of all orientations side by side.", "While one sign of carrier conducts, the coefficient depends on how the relaxation time changes with energy, and not on its length. The second set of values has scattering in proportion to the density of states, which in doped crystals missed measurements by more, nearly always falling short, and sometimes had the wrong sign.", "The highest power factor is sought among the dopings of 10¹⁷ to 10²¹ per cm³ that give the coefficient the carriers' own sign, and leave the Fermi level within 0.5 eV of the gap.", "Doping only moves the Fermi level in the static crystal's bands, which is crude at 10²¹ per cm³. Phonon drag and polarons are left out, and whether the crystal can be so doped or so heated isn't calculated.", "The remaining notes are on the crystal's structure and ground state.", "The ground state's two gaps alone don't show whether spin–orbit coupling has inverted the bands.", "r²SCAN+rVV10 puts Cu's and Ag's filled d levels too high, so such a compound's gap is typically 0.6 to 1.1 eV too narrow, and can close.", "With spin–orbit coupling a gap in r²SCAN+rVV10 is usually too narrow, unless the bands are inverted, so it needn't be nearer the real one than the gap without."], "caution": "Some of these results are doubtful; see the notes after them.", "values": {"net_doping_per_cm3": [1e+18, 1e+19, 1e+20, 1e+21], "seebeck_coefficient_microvolt_per_K": {"300 K": [476, 282, 113, 35], "600 K": [230, 370, 191, 68], "900 K": [-116, 291, 244, 96]}, "seebeck_coefficient_with_scattering_by_density_of_states_microvolt_per_K": {"300 K": [413, 228, 72, 6], "600 K": [-349, 89, 129, 15], "900 K": [-189, -255, 101, 29]}, "seebeck_coefficient_by_axis_microvolt_per_K": {"a": {"300 K": [478, 283, 113, 34], "600 K": [213, 370, 190, 65], "900 K": [-126, 280, 241, 91]}, "c": {"300 K": [474, 280, 113, 37], "600 K": [262, 371, 192, 73], "900 K": [-93, 311, 248, 104]}}, "conductivity_over_relaxation_time_1e18_per_ohm_m_s": {"300 K": [0.047, 0.47, 4.6, 35], "600 K": [0.071, 0.45, 4.3, 34], "900 K": [0.44, 0.51, 4.0, 32]}, "conductivity_over_relaxation_time_by_axis_1e18_per_ohm_m_s": {"a": {"300 K": [0.045, 0.45, 4.4, 34], "600 K": [0.07, 0.43, 4.2, 32], "900 K": [0.45, 0.49, 3.8, 29]}, "c": {"300 K": [0.052, 0.51, 4.9, 39], "600 K": [0.073, 0.48, 4.7, 38], "900 K": [0.43, 0.54, 4.3, 36]}}, "undoped_seebeck_coefficient_microvolt_per_K": {"300 K": -474, "600 K": -228, "900 K": -161}, "undoped_seebeck_coefficient_with_scattering_by_density_of_states_microvolt_per_K": {"300 K": -548, "600 K": -259, "900 K": -169}, "undoped_seebeck_coefficient_by_axis_microvolt_per_K": {"a": {"300 K": -484, "600 K": -235, "900 K": -168}, "c": {"300 K": -453, "600 K": -212, "900 K": -145}}, "undoped_conductivity_over_relaxation_time_1e18_per_ohm_m_s": {"300 K": 0.0014, "600 K": 0.1, "900 K": 0.53}, "undoped_conductivity_over_relaxation_time_by_axis_1e18_per_ohm_m_s": {"a": {"300 K": 0.0014, "600 K": 0.11, "900 K": 0.54}, "c": {"300 K": 0.0013, "600 K": 0.099, "900 K": 0.5}}, "undoped_carriers_of_each_sign_per_cm3": {"300 K": 2600000000000000.0, "600 K": 2.5e+17, "900 K": 1.6e+18}, "fermi_level_below_the_valence_band_top_eV": {"300 K": [-0.08, -0.01, 0.08, 0.33], "600 K": [-0.21, -0.09, 0.05, 0.32], "900 K": [-0.31, -0.19, 0.0, 0.29]}, "conductivity_mass_in_electron_masses": {"300 K": [0.59, 0.59, 0.61, 0.8], "600 K": [0.63, 0.63, 0.65, 0.83], "900 K": [0.69, 0.69, 0.71, 0.89]}, "seebeck_mass_in_electron_masses": {"300 K": [0.88, 0.88, 0.9, 1.2], "600 K": [0.93, 0.93, 0.95, 1.2], "900 K": [0.99, 0.99, 1.0, 1.1]}, "highest_power_factor_over_relaxation_time_1e10_W_per_m_K2_s": {"300 K": 5.9, "600 K": 18, "900 K": 32}, "doping_at_that_power_factor_per_cm3": {"300 K": 8e+19, "600 K": 3e+20, "900 K": 5e+20}, "seebeck_coefficient_at_that_power_factor_microvolt_per_K": {"300 K": 129, "600 K": 120, "900 K": 136}, "gap_of_these_bands_eV": 0.35}, "structure": {"cell": {"a": 6.433, "c": 12.531}, "sites": [["Ag", "2a", 0, 0, 0], ["Hg", "4d", 0, 0.5, 0.25], ["Al", "2b", 0, 0, 0.5], ["Te", "8i", 0.2401, 0.2401, 0.3834]], "relaxed_in": "r²SCAN+rVV10", "starting_structure": "a calculated one from the Alexandria database"}, "ground_state": {"method": "r²SCAN+rVV10", "program": "dft", "energy_above_hull_meV_per_atom": 2, "magnetic_order": "none"}, "notes_on_the_results": {"notes": ["The undoped crystal's own electrons and holes change the coefficient by 10 μV/K or more up to 10¹⁸ per cm³ at 600 K and up to 10¹⁹ at 900 K, and the second set's often at heavier doping and lower temperature too. Those values, of which some even have their sign reversed, hang on the gap, and on giving electrons and holes the same relaxation time. r²SCAN usually makes a gap too narrow. HSE06 gives these bands a gap of 0.74 eV.", "The bands have a gap of 0.35 eV, against a gap of 0.56 eV without spin–orbit coupling.", "Within 0.3 eV of their top, the valence bands have maxima at Γ (one valley, shared by 2 bands)."]}, "run_times": {"this_property": ["r²SCAN single point, 2 runs (8 atoms): 5 s (32 k-points) and 15 s (147 k-points) on 4 vCPUs (AMD EPYC).", "r²SCAN single point with band energies, 2 runs (8 atoms, 5×5×5 k-mesh): 15 s (bands at 3 k-points) and 24 s (bands at 61 k-points) on 4 vCPUs (AMD EPYC).", "r²SCAN+SOC single point with band energies, 4 runs (8 atoms, 75 k-points): from 16 s (bands at 20 k-points) to 35 s (bands at 66 k-points) on 16 vCPUs (AMD EPYC), summing to 99 s.", "BoltzTraP2, band interpolation and Boltzmann transport (8 atoms, 8 bands, 134 irreducible k-points): 7 s on 4 vCPUs (AMD EPYC).", "BoltzTraP2, band interpolation and search for valleys (8 atoms, 8 bands, 134 irreducible k-points): 7 s on 4 vCPUs (AMD EPYC).", "Together these used 31 vCPU-minutes."]}}